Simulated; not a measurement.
{"formula": "V6CrMn", "space_group": "Amm2", "property": "Bader charges", "method": {"name": "r²SCAN, with Bader's analysis of the density", "program": "our DFT code", "known_error": "In our tests on over 100 crystals, our DFT code's and VASP's mean charges of an element differed by 0.01 e in the median, and by about 0.3 e at most, in perchlorates, where our DFT code's match a calculation with all the electrons."}, "notes": ["Sites are numbered by element in the order of the structure's list, and are given only where an element's atoms differ by 0.05 e or more.", "A Bader charge is not an oxidation state: in a salt it's usually smaller, and in an alloy it also counts how the atoms share the space.", "Our own script averages the atoms' charges, and gives any maximum of the density on a bond between two like atoms of a non-metal or metalloid to those atoms.", "Electrons between the atoms, as in an electride, count as an atom's unless the density has a maximum there.", "The remaining notes are on the crystal's structure and ground state.", "r²SCAN puts the magnetic metals Cr, Fe and Co too low in energy beside many of their compounds, so one that has been made can seem unstable, most of all where that element is among its competing phases.", "r²SCAN can give a metal moments that are too large, or that the real one lacks, and can choose the wrong order."], "values": {"mean_charges_e": {"V": 0.25, "Cr": -0.56, "Mn": -0.95}, "charges_of_unlike_sites_e": {"V1": 0.09, "V2": 0.11, "V3": 0.33, "V4": 0.33}, "mean_basin_volumes_Å3": {"V": 12.3, "Cr": 14.5, "Mn": 15.6}}, "structure": {"cell": {"a": 4.175, "b": 5.946, "c": 8.347}, "sites": [["V", "2a", 0, 0, 0], ["V", "2b", 0.5, 0, 0.2304], ["V", "4d", 0, 0.2458, 0.7406], ["V", "4e", 0.5, 0.2448, 0.4893], ["Cr", "2a", 0, 0, 0.4893], ["Mn", "2b", 0.5, 0, 0.7401]], "relaxed_in": "r²SCAN", "starting_structure": "a calculated one from the Alexandria database"}, "ground_state": {"method": "r²SCAN", "program": "our DFT code", "energy_above_hull_meV_per_atom": 30, "magnetic_order": "ferrimagnetic"}, "run_times": {"this_property": ["Our DFT code, r²SCAN single point with Bader charges (8 atoms, 864 k-points, spin-polarised): 2.1 min on 16 vCPUs (Intel Xeon)."]}}